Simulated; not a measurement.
{"formula": "MnFeCo2Ga4", "space_group": "C2/m", "property": "magnetic ground state among collinear orders", "method": {"name": "r²SCAN", "program": "dft", "known_error": "On metals of V to Ni other than oxides and halides in our tests, it told rightly whether a magnet has a net moment or is an antiferromagnet in 82 of 96, made strong magnets' net moments 14% too large on average, and gave moments to 13 of 22 that have no magnetic order. Its competing phases and elements may have used any of our builds. Put on one zero, their energies agreed within 0.13 meV per atom in nine of ten, but about one magnetic run in fifty ended in another state."}, "notes": ["The moments are spins alone, and a site's is that within a sphere whose radius is about 0.4 of its atom's shortest bond.", "r²SCAN puts the magnetic metals Cr, Fe and Co too low in energy beside many of their compounds, so one that has been made can seem unstable, most of all where that element is among its competing phases.", "Plain r²SCAN's moments in the antiferromagnetic metals that we tested were about right where the measured ones are large, but 1 to 2 μB too high where those are about 2 μB or less. Plain r²SCAN also gives moments, small or large, to many metals that have no magnetic order."], "caution": "Some of these results are doubtful; see the notes after them.", "values": {"magnetic_order": "antiferromagnetic", "kind_of_order_is_decided_in_this_method": true, "net_moment_μB_per_formula_unit": 0.0, "site_moments_μB": {"Mn": [3.38, -3.38], "Fe": [2.68, -2.68], "Co": [1.38, -1.38]}, "list_of_orders": [{"order": "the ground state's order (spins opposed in none of the Co–Fe pairs at 2.62 Å, none of the Co–Mn pairs at 2.69 Å and all at 3.59 Å)", "energy_meV_per_magnetic_atom": -110}, {"order": "Fe opposed to Mn (spins opposed in all of the Co–Fe pairs at 2.62 Å, none of the Co–Mn pairs at 2.69 Å and none at 3.59 Å) (0.6 μB on Co)", "energy_meV_per_magnetic_atom": -4.0}, {"order": "parallel spins", "energy_meV_per_magnetic_atom": 0}, {"order": "Fe opposed to Mn (spins opposed in none of the Co–Fe pairs at 2.62 Å, all of the Co–Mn pairs at 2.69 Å and all at 3.59 Å) (0.4 μB on Co)", "energy_meV_per_magnetic_atom": 23}]}, "structure": {"cell": {"a": 8.17, "b": 3.759, "c": 7.507, "beta": 117.43}, "sites": [["Mn", "2a", 0, 0, 0], ["Fe", "2c", 0, 0, 0.5], ["Co", "4i", 0.4954, 0, 0.2548], ["Ga", "4i", 0.248, 0, 0.3763], ["Ga", "4i", 0.2515, 0, 0.8733]], "relaxed_in": "r²SCAN", "starting_structure": "a calculated one from the Alexandria database"}, "ground_state": {"method": "r²SCAN", "program": "dft", "energy_above_hull_meV_per_atom": 92}, "notes_on_the_results": {"notes": ["By their coarse meshes of k-points, the list's energies can be several meV off.", "The crystal's relaxation began in space group R-3m with 8 atoms in the primitive cell, and didn't keep that symmetry.", "Spins are parallel out to 2.69 Å, and opposed in all of the Co–Mn pairs at 3.59 Å and in none of the Co–Co pairs at 3.65 Å. The spins form alternating (100) layers, 3.6 Å apart.", "This is the lowest state found from 31 collinear starts. The list's distances and energies, per Mn or Fe or Co atom, are from rougher runs with fewer k-points, on one structure close to the final one. With the two compared states relaxed and with the full k-points, this state lies 110 meV per Mn or Fe or Co atom below parallel spins. The list leaves out further states, from +4.5 up."]}}